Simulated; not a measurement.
{"formula": "Zr6Ru5Al7", "space_group": "P6_3/mcm", "property": "relaxed structure and formation energy", "method": {"name": "r²SCAN", "program": "dft", "known_error": "On alloys and other crystals with few anions or none in our tests, it missed measured formation enthalpies by 0.05 eV per atom and volumes by 1.5% on average. Its competing phases and elements may have used any of our builds. Put on one zero, their energies agreed within 0.13 meV per atom in nine of ten, but about one magnetic run in fifty ended in another state."}, "notes": ["A learned potential took the relaxation's first steps, and DFT finished it. No distortion of lower symmetry was looked for, except any that an order of spins or orbitals brings, so the crystal may be unstable against one.", "The hull is built from a list of measured and predicted phases of these elements, in the same method. Most of those were relaxed by a learned potential and then loosely by DFT, which in a few left the potential's cell as it was.", "In our tests the cohesive energies of 22 transition metals missed by 0.4 eV per atom on average, and a compound carries its elements' errors in proportion.", "The states at the Fermi level are averaged over about 0.1 eV.", "A label such as Ru1 counts that element's sites, in the structure's order.", "The formation energy is relative to ω-Zr (lower in r²SCAN than its usual form), hcp Ru and fcc Al.", "Our list of phases has no other structure of this formula, so none was compared."], "structure": {"cell": {"a": 9.171, "c": 8.275}, "sites": [["Zr", "12k", 0.3245, 0, 0.0519], ["Ru", "4d", "1/3", "2/3", 0], ["Ru", "6g", 0.8263, 0, 0.25], ["Al", "2b", 0, 0, 0], ["Al", "12j", 0.1677, 0.6709, 0.25]], "relaxed_in": "r²SCAN", "before_relaxation": {"source": "a guess, made by putting other elements into another crystal's structure, and relaxing or resizing it with learned potentials", "space_group": "P6_3/mcm", "cell": {"a": 9.176, "c": 8.286}, "sites": [["Zr", "12k", 0.3245, 0, 0.0524], ["Ru", "4d", "1/3", "2/3", 0], ["Ru", "6g", 0.8277, 0, 0.25], ["Al", "2b", 0, 0, 0], ["Al", "12j", 0.1681, 0.6733, 0.25]]}}, "values": {"formation_energy_eV_per_atom": -0.745, "energy_above_hull_meV_per_atom": 0, "cohesive_energy_eV_per_atom": 5.79, "band_gap_eV": 0.0, "states_at_fermi_level_per_eV_per_atom": 0.62, "unenhanced_sommerfeld_coefficient_mJ_per_K2_per_mol_of_atoms": 1.46, "density_g_per_cm3": 6.84, "volume_Å3_per_atom": 16.74, "magnetic_order": "none", "dimensions_of_bonding": 3, "is_polar": false, "nearest_neighbours_Å": {"Ru–Al": 2.57, "Zr–Ru": 2.86}, "neighbours": {"Zr": "5 Ru (1 at 2.86, 2 at 3.06 and 2 at 3.13 Å), 7 Al at 2.95 to 3.20 Å and 4 Zr (2 at 3.10, 1 at 3.28 and 1 at 3.33 Å)", "Ru1": "6 Al at 2.58 Å and 6 Zr at 3.13 Å [icosahedron]", "Ru2": "4 Al (2 at 2.57 and 2 at 2.61 Å), 2 Ru at 2.76 Å and 6 Zr (2 at 2.86 and 4 at 3.06 Å) [icosahedron]", "Al1": "6 Ru at 2.61 Å and 6 Zr at 3.01 Å [icosahedron]", "Al2": "3 Ru (1 at 2.57 and 2 at 2.58 Å), 3 Al at 2.66 Å and 6 Zr (2 at 2.95, 2 at 3.09 and 2 at 3.20 Å) [icosahedron]"}, "lowest_mixture_of_other_formulas": [{"formula": "Zr2RuAl3", "space_group": "P6_3/mmc", "share_of_atoms": 0.647, "formation_energy_eV_per_atom": -0.686, "structure_is_from": "OQMD"}, {"formula": "Zr3Ru4Al", "space_group": "R-3m", "share_of_atoms": 0.314, "formation_energy_eV_per_atom": -0.751, "structure_is_by_analogy": true}, {"formula": "RuAl2", "space_group": "Fddd", "share_of_atoms": 0.039, "formation_energy_eV_per_atom": -0.769, "structure_is_from": "the Materials Project"}], "energy_above_that_mixture_meV_per_atom": -35}, "notes_on_the_results": {"notes": ["The relaxed crystal is itself among the listed phases, one built by analogy with a form of Ho₆Ru₅Al₇.", "No lower state came from starting with parallel or opposed spins."]}, "run_times": {"relaxation_and_ground_state": ["The learned potential PET-MAD, first guess at the structure, which DFT may not use (36 atoms): 14 s on 4 vCPUs (AMD EPYC).", "r²SCAN single point (36 atoms, 3×3×3 k-mesh, spin-polarised): 54 s on 4 vCPUs (Intel Xeon).", "r²SCAN single point, 11 runs: from 11 s to 69 s (both of those: 36 atoms, 80 k-points, spin-polarised, light settings) on 16 vCPUs, summing to 5.9 min.", "r²SCAN relaxation (36 atoms, 80 k-points, 5 steps): 22 s on 16 vCPUs (Intel Xeon).", "r²SCAN single point with band energies (36 atoms, 5×5×5 k-mesh, bands at 60 k-points): 29 s on 16 vCPUs (Intel Xeon).", "Together these used 1.9 vCPU-hours."]}}